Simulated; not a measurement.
{"material": "amorphous SiO₂/largely crystalline HfO₂ with an oxide layer of 75% Ba and 25% B", "family": "dipole layers between amorphous silica and largely crystalline hafnia", "design": {"dopant": "B", "codopant": "Ba", "share": 75}, "added_cations_1e14_per_cm2": {"B": 1.81, "Ba": 5.44}, "method": "Learned potentials made this structure. NEP89 quenched the two films, and PET-MAD relaxed them, and then, with every mass set to 25 u, melted the middle of the stack at 5000 K, held it at 3200 K for 4.5 ps, cooled it to 1400 K in 9 ps and then to 100 K, and relaxed it. r²SCAN at 500 eV (PAW, Γ point, dipole correction) then relaxed it for up to 12 steps, towards 0.12 eV/Å. Atoms tagged 0 stayed where the potentials put them, and those tagged 2 moved as one body. The undoped stacks' and crystalline oxides' values were calculated beforehand in the DFT code, with the same PAW files. A threshold shift is the vacuum step of a blank, which is the same stack with a layer of HfO₂, less this stack's.", "check_against_measurements": "This method missed its check: for six elements, differences between mean shifts were 0.32 V off, where 0.25 was allowed and predicting no change gives 0.44. That supports a large change's direction, and not its size. The other quantities are unchecked. No measured shift was compared for B. No measured shift was compared for Ba.", "limits": "There is no silicon channel, gate metal or fixed charge, and the layer was put at the interface by hand. The potentials have no explicit long-range electrostatics. PET-MAD's energies favour large dipoles more than r²SCAN's do, so it probably exaggerates differences between layers. The slab's free faces can set its gap. The melt's height is fixed by an assumed volume for each oxide, which the added thickness mostly repeats.", "note": "This is one small glass. Its step scatters from glass to glass by 0.6 to 1.2 V, depending on the layer, so only the mean of many is a prediction. A state's shares are as the DFT code divides it among the atoms, and another division would give other shares.", "zero_of_the_shifts": "The blank only adds HfO₂ to HfO₂, which should shift nothing, yet its vacuum step lies 0.26 ± 0.05 V from that of the stack with no layer, for an unknown cause. So the zero of these shifts is unsure by about that much, and those from the blank were mostly more negative than the measured ones.", "threshold_shift_of_all_cells_V": {"mean": -1.201, "standard_error": 0.093, "cells": 127, "mean_from_the_stack_with_no_layer": -0.94}, "r2SCAN": {"vacuum_step_hafnia_less_silica_eV": -0.072, "slab_gap_eV": 4.172, "highest_filled_state_shares": {"Si": 0.0, "O": 0.93, "Hf": 0.02, "Ba": 0.03, "B": 0.02}, "lowest_empty_state_shares": {"Si": 0.22, "O": 0.69, "Hf": 0.02, "Ba": 0.07, "B": 0.0}, "threshold_shift_V": -1.769, "largest_force_left_eV_per_angstrom": 0.117, "dopants": {"B": {"effective_coordination_number": 2.87, "oxygen_bond_angstrom": 1.374, "share_of_its_oxygens_on_Si": 0.17, "share_of_its_oxygens_on_Hf": 0.5}, "Ba": {"effective_coordination_number": 5.89, "oxygen_bond_angstrom": 2.696, "share_of_its_oxygens_on_Si": 0.43, "share_of_its_oxygens_on_Hf": 0.67}}, "Si_O_Si_bridges": 43, "oxygens_on_one_Si": 10, "O_O_bonds": 0}, "structure_from_the_learned_potentials": {"cell_angstrom": [10.5, 10.5, 30.0], "elements": "Si O O O O Si Si O O O Si O Si O O Si Si O Si Si O O O O O O O Si O O Si O O O O O O O Si O Si Si O O Si O Si O O O O Si O O O O Si O O O Si O O Si O O Si O O Si Si Si O O O O Hf O O Hf Hf O O O O O Hf O O O O O Hf O O O Hf O O O O O O Hf O O Hf Hf Hf O O O O O Hf O O Hf Hf Hf O O Hf O O Hf O O O O Hf Hf O O Hf O Hf O Hf Hf O Hf Hf O O Ba Ba O O O Ba Ba O Ba O O O B O B Ba", "tags": "11111010010010001101010101001101001111001001101010010010000111100101101111211121121112111212112221221111212212122111111222222121212211222212222211111111111111111", "positions_angstrom": [[6.262, 3.818, 15.154], [7.172, 9.321, 12.326], [2.001, 8.262, 11.214], [8.864, 1.69, 14.352], [7.191, 3.634, 13.779], [1.683, 9.349, 6.21], [9.197, 6.781, 9.896], [3.358, 4.165, 8.806], [4.925, 0.256, 5.968], [8.447, 8.043, 10.532], [9.61, 0.079, 6.395], [5.833, 0.377, 8.435], [2.447, 10.293, 14.226], [0.012, 7.313, 9.087], [5.95, 8.423, 5.639], [5.747, 9.278, 8.705], [7.775, 1.787, 10.261], [0.622, 6.074, 12.847], [7.364, 8.308, 6.483], [4.825, 1.889, 11.238], [2.105, 6.207, 8.054], [0.377, 3.854, 16.774], [8.967, 1.576, 6.217], [5.356, 2.458, 15.338], [4.511, 8.769, 7.759], [5.674, 8.91, 10.217], [7.072, 8.589, 8.066], [4.584, 9.181, 6.165], [10.071, 9.506, 11.906], [2.075, 10.349, 12.612], [1.116, 0.447, 8.516], [4.597, 2.873, 12.482], [8.209, 4.13, 6.907], [3.106, 8.949, 5.487], [8.518, 6.413, 13.442], [3.173, 6.251, 12.556], [8.397, 2.41, 11.645], [4.986, 0.369, 11.854], [8.014, 2.541, 7.139], [8.266, 6.064, 8.807], [8.519, 9.439, 11.333], [0.682, 6.831, 7.682], [0.907, 7.991, 6.604], [9.666, 3.995, 13.126], [5.639, 9.419, 11.748], [1.533, 2.036, 8.501], [8.561, 2.805, 13.266], [8.243, 2.182, 8.711], [1.762, 5.062, 10.673], [2.145, 10.183, 7.522], [6.48, 2.259, 6.731], [1.172, 9.666, 11.466], [10.131, 0.107, 7.952], [10.202, 5.732, 7.026], [5.096, 4.871, 14.696], [7.892, 6.78, 6.314], [8.597, 5.654, 7.258], [3.987, 2.076, 7.541], [8.492, 9.428, 6.075], [9.333, 5.644, 11.034], [1.911, 5.223, 12.324], [3.731, 6.607, 10.083], [8.153, 0.197, 10.379], [5.31, 1.259, 7.172], [0.48, 10.253, 5.516], [3.604, 1.943, 10.154], [3.064, 2.584, 8.739], [1.192, 10.451, 10.056], [4.619, 8.212, 12.224], [2.675, 5.5, 9.374], [3.368, 7.441, 11.465], [9.582, 5.544, 12.658], [6.811, 2.765, 20.003], [3.852, 9.554, 14.633], [1.926, 9.301, 22.699], [4.0, 8.942, 16.977], [9.097, 6.529, 20.4], [5.108, 3.859, 18.154], [8.925, 9.301, 22.697], [1.994, 6.214, 20.289], [3.765, 9.393, 18.968], [3.677, 8.975, 24.512], [3.823, 5.491, 20.906], [2.759, 3.579, 16.273], [9.874, 8.79, 17.273], [1.922, 1.328, 22.497], [1.727, 1.255, 20.304], [0.184, 5.184, 20.833], [3.685, 0.014, 20.817], [5.425, 4.049, 22.697], [4.715, 0.908, 18.438], [8.926, 4.053, 22.701], [3.6, 2.665, 18.167], [0.498, 7.567, 20.015], [3.675, 1.282, 24.452], [0.174, 6.534, 24.462], [3.677, 10.414, 22.981], [7.16, 4.074, 16.472], [7.176, 6.533, 24.457], [1.927, 4.052, 22.696], [0.058, 0.069, 20.856], [3.554, 2.507, 20.175], [1.67, 5.656, 15.85], [5.367, 6.73, 20.318], [0.178, 3.723, 24.511], [8.779, 2.911, 18.524], [5.425, 7.828, 24.087], [0.175, 10.416, 22.982], [3.612, 3.057, 14.301], [7.174, 3.723, 24.513], [8.559, 8.284, 19.801], [0.175, 8.976, 24.51], [8.923, 1.329, 22.501], [3.316, 7.449, 19.327], [5.385, 1.384, 20.427], [5.522, 8.626, 19.711], [1.798, 10.1, 18.962], [8.719, 1.559, 20.207], [7.118, 4.303, 18.585], [8.925, 7.829, 24.088], [8.927, 6.58, 22.503], [3.677, 6.532, 24.459], [5.425, 2.577, 24.087], [5.423, 1.328, 22.501], [0.175, 1.282, 24.454], [10.272, 9.261, 19.131], [7.174, 8.974, 24.512], [6.128, 6.171, 18.54], [5.423, 6.576, 22.504], [8.949, 0.335, 18.685], [8.926, 2.577, 24.087], [1.925, 7.83, 24.091], [7.171, 5.613, 20.801], [7.101, 0.342, 20.86], [0.176, 5.168, 22.988], [5.426, 9.299, 22.695], [3.676, 5.166, 22.986], [7.176, 1.282, 24.458], [0.104, 3.916, 18.853], [7.176, 5.165, 22.986], [1.924, 6.58, 22.506], [1.926, 2.578, 24.083], [7.177, 10.416, 22.984], [3.675, 3.724, 24.511], [1.202, 9.679, 14.988], [0.302, 1.198, 16.289], [0.022, 7.456, 15.248], [6.204, 2.216, 10.415], [8.996, 5.422, 18.722], [1.594, 2.206, 18.463], [7.27, 8.29, 17.666], [3.92, 6.117, 16.904], [2.188, 3.941, 13.205], [6.18, 5.712, 12.438], [5.937, 9.654, 15.816], [0.067, 2.556, 20.41], [2.652, 1.365, 14.632], [4.616, 9.427, 15.809], [1.919, 4.942, 18.785], [1.536, 4.403, 16.298], [7.246, 1.181, 16.526]]}, "structure_after_r2SCAN": {"cell_angstrom": [10.5, 10.5, 30.0], "elements": "Si O O O O Si Si O O O Si O Si O O Si Si O Si Si O O O O O O O Si O O Si O O O O O O O Si O Si Si O O Si O Si O O O O Si O O O O Si O O O Si O O Si O O Si O O Si Si Si O O O O Hf O O Hf Hf O O O O O Hf O O O O O Hf O O O Hf O O O O O O Hf O O Hf Hf Hf O O O O O Hf O O Hf Hf Hf O O Hf O O Hf O O O O Hf Hf O O Hf O Hf O Hf Hf O Hf Hf O O Ba Ba O O O Ba Ba O Ba O O O B O B Ba", "tags": "11111010010010001101010101001101001111001001101010010010000111100101101111211121121112111212112221221111212212122111111222222121212211222212222211111111111111111", "positions_angstrom": [[6.158, 3.922, 14.94], [7.169, 9.318, 12.326], [1.991, 8.282, 11.217], [8.802, 1.681, 14.21], [7.103, 3.622, 13.588], [1.683, 9.349, 6.21], [9.194, 6.781, 9.891], [3.358, 4.165, 8.806], [4.925, 0.256, 5.968], [8.442, 8.045, 10.517], [9.61, 0.079, 6.395], [5.833, 0.377, 8.435], [2.448, 10.347, 14.077], [0.012, 7.313, 9.087], [5.95, 8.423, 5.639], [5.747, 9.278, 8.705], [7.768, 1.779, 10.235], [0.516, 6.127, 12.754], [7.364, 8.308, 6.483], [4.818, 1.866, 11.187], [2.105, 6.207, 8.054], [0.21, 3.958, 16.426], [8.967, 1.576, 6.217], [5.236, 2.584, 15.185], [4.511, 8.769, 7.759], [5.688, 8.917, 10.217], [7.072, 8.589, 8.066], [4.584, 9.181, 6.165], [10.052, 9.498, 11.899], [2.039, 10.48, 12.484], [1.116, 0.447, 8.516], [4.541, 2.924, 12.344], [8.209, 4.13, 6.907], [3.106, 8.949, 5.487], [8.377, 6.424, 13.311], [3.079, 6.254, 12.538], [8.431, 2.458, 11.546], [4.994, 0.365, 11.824], [8.014, 2.541, 7.139], [8.266, 6.064, 8.807], [8.5, 9.435, 11.328], [0.682, 6.831, 7.682], [0.907, 7.991, 6.604], [9.608, 4.025, 13.108], [5.631, 9.404, 11.762], [1.533, 2.036, 8.501], [8.509, 2.827, 13.168], [8.243, 2.182, 8.711], [1.692, 5.105, 10.611], [2.145, 10.183, 7.522], [6.48, 2.259, 6.731], [1.14, 9.676, 11.438], [10.131, 0.107, 7.952], [10.202, 5.732, 7.026], [5.018, 4.96, 14.404], [7.892, 6.78, 6.314], [8.597, 5.654, 7.258], [3.987, 2.076, 7.541], [8.492, 9.428, 6.075], [9.284, 5.6, 10.979], [1.8, 5.259, 12.266], [3.734, 6.59, 10.091], [8.135, 0.19, 10.372], [5.31, 1.259, 7.172], [0.48, 10.253, 5.516], [3.598, 1.881, 10.108], [3.064, 2.584, 8.739], [1.149, 10.424, 10.022], [4.624, 8.168, 12.19], [2.675, 5.5, 9.374], [3.341, 7.438, 11.467], [9.49, 5.551, 12.608], [6.62, 2.886, 19.68], [3.898, 9.651, 14.301], [1.726, 9.413, 22.29], [4.04, 9.053, 16.621], [8.928, 6.68, 19.987], [4.958, 4.013, 17.838], [8.725, 9.413, 22.288], [1.815, 6.341, 19.886], [3.598, 9.542, 18.57], [3.477, 9.087, 24.102], [3.625, 5.628, 20.502], [2.603, 3.753, 15.968], [9.669, 9.051, 16.895], [1.722, 1.44, 22.088], [1.558, 1.366, 19.923], [-0.002, 5.309, 20.407], [3.477, 0.129, 20.41], [5.226, 4.161, 22.288], [4.507, 1.069, 18.055], [8.726, 4.165, 22.292], [3.418, 2.865, 17.86], [0.31, 7.678, 19.555], [3.475, 1.394, 24.042], [-0.025, 6.646, 24.053], [3.477, 10.526, 22.572], [7.056, 4.253, 16.218], [6.976, 6.645, 24.048], [1.727, 4.165, 22.287], [-0.11, 0.18, 20.472], [3.375, 2.633, 19.841], [1.484, 5.791, 15.513], [5.143, 6.905, 19.929], [-0.022, 3.835, 24.101], [8.591, 3.113, 18.261], [5.225, 7.94, 23.678], [-0.025, 10.528, 22.573], [3.513, 3.108, 14.15], [6.974, 3.835, 24.103], [8.374, 8.441, 19.415], [-0.025, 9.088, 24.101], [8.723, 1.441, 22.091], [3.136, 7.594, 18.927], [5.217, 1.492, 20.043], [5.329, 8.801, 19.351], [1.614, 10.224, 18.542], [8.538, 1.727, 19.885], [6.927, 4.497, 18.345], [8.725, 7.941, 23.679], [8.727, 6.692, 22.094], [3.477, 6.645, 24.05], [5.225, 2.689, 23.678], [5.223, 1.44, 22.092], [-0.025, 1.395, 24.044], [10.079, 9.418, 18.777], [6.974, 9.086, 24.102], [5.89, 6.345, 18.166], [5.223, 6.688, 22.094], [8.826, 0.546, 18.348], [8.726, 2.69, 23.677], [1.725, 7.942, 23.682], [6.982, 5.709, 20.354], [6.921, 0.456, 20.459], [-0.024, 5.28, 22.579], [5.227, 9.411, 22.286], [3.477, 5.278, 22.577], [6.976, 1.394, 24.049], [-0.072, 4.038, 18.507], [6.976, 5.277, 22.576], [1.724, 6.692, 22.097], [1.726, 2.69, 23.674], [6.977, 10.528, 22.575], [3.476, 3.836, 24.102], [1.259, 9.634, 14.83], [0.227, 1.18, 16.047], [-0.198, 7.58, 15.041], [6.198, 2.21, 10.376], [8.816, 5.63, 18.296], [1.419, 2.344, 18.113], [7.112, 8.338, 17.257], [3.751, 6.28, 16.524], [2.045, 3.917, 13.045], [6.116, 5.589, 12.127], [5.971, 9.804, 15.451], [-0.086, 2.684, 20.065], [2.616, 1.4, 14.549], [4.664, 9.544, 15.472], [1.782, 5.047, 18.399], [1.349, 4.541, 15.964], [7.166, 1.335, 16.382]]}, "run_times": ["melt and quench of 2 cells with the learned potential PET-MAD, 64 runs (161 atoms): 2,412 to 5,776 s each on 4 vCPUs (AMD EPYC, Intel Xeon).", "r²SCAN relaxation, 127 runs (161 atoms): 145 to 1,361 s each on 16 vCPUs (AMD EPYC, Intel Xeon).", "HSE06 single point, 4 runs (161 atoms): 415 to 1,049 s each on 16 vCPUs (AMD EPYC, Intel Xeon)."]}